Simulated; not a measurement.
{"formula": "Sr2YAlTe5", "space_group": "Cmc2_1", "property": "point defect", "of": {"defect": "Zr on Y's site"}, "method": {"name": "HSE06 supercell at one k-point, with the atoms held where r²SCAN+rVV10 left them after a search in PBEsol, and corrected for its size", "program": "VASP 6.6.1, with our DFT code for the band gap and the permittivities, and pydefect 0.10.1 for the correction"}, "notes": ["Charges from +1 to −1 were calculated, in a supercell of 54 atoms whose images lie 11.9 Å apart. There, at one mean-value k-point, away from Γ, VASP relaxed ten defect structures with PBEsol, and then, with r²SCAN+rVV10, the best at each charge that the defect held. A relaxation stops, often at its first step in the second functional, once it is predicted to gain under 4 meV more in the first or 8 meV in the second, and that gain is counted. One that runs out of steps may have up to 50 meV left. The size correction (after Kumagai and Oba) uses a static permittivity of 13.4 to 14.5 by axis.", "Where Zr has a partly filled d or f shell, its levels are less sure, since its structures and spins come from semilocal functionals, and a hybrid too can misplace such a shell.", "Only the nearest neighbours are listed, so longer bonds may be left out.", "The remaining notes are on the crystal's structure and ground state.", "The gap in r²SCAN+rVV10 is typically 20 to 30% too narrow, by our tests.", "With spin–orbit coupling a gap in r²SCAN+rVV10 is usually too narrow, so it needn't be nearer the real one than the gap without."], "values": {"host_band_gap_eV": 1.76, "stable_charges": [1, 0], "further_charges_may_be_stable": true, "transition_levels": [{"charges": "+1/0", "above_valence_band_eV": 1.22, "below_conduction_band_eV": 0.55}]}, "structure": {"cell": {"a": 4.361, "b": 19.802, "c": 13.788}, "sites": [["Sr", "4a", 0, 0.1196, 0], ["Sr", "4a", 0, 0.1237, 0.3566], ["Y", "4a", 0, 0.2044, 0.6563], ["Al", "4a", 0, 0.4393, 0.255], ["Te", "4a", 0, 0.0429, 0.6451], ["Te", "4a", 0, 0.2945, 0.0046], ["Te", "4a", 0, 0.3124, 0.3172], ["Te", "4a", 0, 0.3554, 0.6767], ["Te", "4a", 0, 0.5014, 0.4177]], "relaxed_in": "r²SCAN+rVV10", "starting_structure": "a calculated one from the Alexandria database"}, "ground_state": {"method": "r²SCAN+rVV10", "program": "our DFT code", "energy_above_hull_meV_per_atom": 9, "magnetic_order": "none"}, "notes_on_the_results": {"notes": ["VASP then ran HSE06 on four of the defect's structures and on the perfect cell, with the atoms held. Those are the states that were stable in r²SCAN or might become so, with any other spin that lay lowest in PBEsol but that neither of the two could hold, and the hybrid hasn't tested any other charge. The valence-band top is the perfect cell's highest level, moved by r²SCAN's step from its k-point to the true top, and the gap of 1.8 eV is HSE06's by our DFT code. These values leave out spin–orbit coupling, which narrows the ground state's gap by 0.24 eV.", "As the Fermi level rises through the gap, the defect's charge goes from +1 to 0. (+1/0) lies 1.22 eV above the valence-band top and 0.55 eV below the conduction-band bottom. No negative state was found to be stable in the gap (but no starting structure put a second electron into the first one's distortion).", "Counting from the valence-band top, the study from r²SCAN+rVV10's energies, in the same gap, has (+1/0) at 1.17 eV. That study's energy at a charge of 0 isn't plain r²SCAN's, whose self-interaction tends to spread a carrier. The trapped electron's energy is taken from its orbital, as calculated in the same structure without that carrier.", "At a charge of +1, it has 6 Te at 2.85 to 3.13 Å, where Y had 6 Te at 3.00 to 3.20 Å. At a charge of 0, with one unpaired electron and 83% of the atoms' spin on one Zr, it has 6 Te at 2.88 to 3.10 Å, where Y had 6 Te at 3.00 to 3.20 Å.", "With self-interaction taken out, the study in r²SCAN traps an electron 0.60 eV from the conduction-band bottom, at a charge of 0. Methods can differ by half an eV or more on such a carrier, even on one structure."], "on_the_method": {"known_error": "Twenty donors' levels were 0.13 eV from measured ones on average, but the eight deeper than 0.1 eV were 0.3 off and the worst 1.2."}}, "run_times": {"this_property": ["Our DFT code, r²SCAN single point, 2 runs (18 atoms): 27 s (20 k-points) and 69 s (80 k-points) on 4 vCPUs (AMD EPYC).", "Our DFT code, r²SCAN single point with band energies (18 atoms, 20 k-points, bands at 54 k-points): 29 s on 16 vCPUs (AMD EPYC).", "Our DFT code, r²SCAN single point with band energies, 3 runs (18 atoms): from 31 s (20 k-points, bands at 10 k-points) to 64 s (60 k-points, bands at 4 k-points) on 4 vCPUs, summing to 2.1 min.", "Our DFT code, HSE06 single point (18 atoms, 24 k-points): 4.6 min on 32 vCPUs (Intel Xeon).", "Our DFT code, r²SCAN DFPT Γ-point phonons, permittivity and Born charges with their ground state (18 atoms, 24 k-points, 162-point k-mesh for the density and further k-points of its own for the field's response): 4.7 min on 16 vCPUs (Intel Xeon).", "pydefect, finite-size charge corrections, 18 runs: 2 to 3 s each on 4 vCPUs (AMD EPYC), summing to 40 s.", "Its runs, timed or not, include those on the perfect crystal, and the semilocal search for the defect's structures."]}}